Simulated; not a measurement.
{"formula": "CsHSi2O5", "space_group": "Pnma", "property": "Seebeck coefficient against doping and temperature", "of": {"carriers": "holes"}, "method": {"name": "Boltzmann equation at a constant relaxation time, on HSE06's bands with spin–orbit coupling, as our own script fitted them to its levels and r²SCAN's", "program": "The DFT code and BoltzTraP2 26.3.1", "known_error": "In our only tests with gaps over 1 eV in r²SCAN, on three oxides and TiCoSb, whose gaps reach 2.2 eV, it fell short of all 14 measured coefficients, typically by a third. Our checks add no k-points between the lines that a note describes, so a value can occasionally be off by several times what they show, above all where many bands cross near an edge, as in a supercell."}, "notes": ["Each mass is that of one parabolic band with as many holes and the same conductivity or Seebeck coefficient.", "The values without an axis are for grains of all orientations side by side.", "While one sign of carrier conducts, the coefficient depends on how the relaxation time changes with energy, and not on its length. The second set of values has scattering in proportion to the density of states, which in doped crystals missed measurements by more, nearly always falling short, and sometimes had the wrong sign.", "Doping only moves the Fermi level in the static crystal's bands, which is crude at 10²¹ per cm³. Phonon drag and polarons are left out, and whether the crystal can be so doped or so heated isn't calculated.", "The remaining notes are on the crystal's structure and ground state.", "The gap in r²SCAN is typically 20 to 30% too narrow, by our tests."], "caution": "Some of these results are doubtful; see the notes after them.", "values": {"net_doping_per_cm3": [1e+18, 1e+19, 1e+20, 1e+21], "seebeck_coefficient_microvolt_per_K": {"300 K": [748, 550, 352, 154], "600 K": [809, 610, 412, 215], "900 K": [842, 644, 445, 247]}, "seebeck_coefficient_with_scattering_by_density_of_states_microvolt_per_K": {"300 K": [718, 520, 322, 129], "600 K": [792, 593, 395, 200], "900 K": [833, 634, 436, 240]}, "seebeck_coefficient_by_axis_microvolt_per_K": {"a": {"300 K": [766, 568, 370, 172], "600 K": [838, 640, 441, 246], "900 K": [871, 673, 474, 277]}, "b": {"300 K": [755, 556, 359, 166], "600 K": [827, 629, 431, 235], "900 K": [866, 668, 470, 272]}, "c": {"300 K": [744, 546, 348, 149], "600 K": [799, 601, 402, 204], "900 K": [829, 631, 432, 233]}}, "conductivity_over_relaxation_time_1e18_per_ohm_m_s": {"300 K": [0.0043, 0.042, 0.42, 3.7], "600 K": [0.0026, 0.026, 0.26, 2.4], "900 K": [0.0019, 0.019, 0.19, 1.8]}, "conductivity_over_relaxation_time_by_axis_1e18_per_ohm_m_s": {"a": {"300 K": [0.0014, 0.013, 0.13, 1.2], "600 K": [0.001, 0.01, 0.099, 0.95], "900 K": [0.00085, 0.0085, 0.084, 0.82]}, "b": {"300 K": [0.0019, 0.019, 0.18, 1.6], "600 K": [0.0013, 0.013, 0.12, 1.2], "900 K": [0.001, 0.01, 0.1, 0.98]}, "c": {"300 K": [0.0096, 0.095, 0.94, 8.1], "600 K": [0.0055, 0.055, 0.55, 5.0], "900 K": [0.0039, 0.039, 0.39, 3.6]}}, "fermi_level_below_the_valence_band_top_eV": {"300 K": [-0.18, -0.12, -0.06, 0.01], "600 K": [-0.4, -0.28, -0.16, -0.04], "900 K": [-0.64, -0.47, -0.29, -0.1]}, "conductivity_mass_in_electron_masses": {"300 K": [6.6, 6.6, 6.7, 7.7], "600 K": [11, 11, 11, 12], "900 K": [15, 15, 15, 16]}, "seebeck_mass_in_electron_masses": {"300 K": [7.2, 7.2, 7.1, 6.4], "600 K": [5.7, 5.7, 5.7, 5.4], "900 K": [5.0, 5.0, 4.9, 4.8]}, "highest_power_factor_over_relaxation_time_1e10_W_per_m_K2_s": {"300 K": 9.2, "600 K": 11, "900 K": 11}, "doping_at_that_power_factor_per_cm3": {"300 K": 7e+20, "600 K": 1e+21, "900 K": 1e+21}, "seebeck_coefficient_at_that_power_factor_microvolt_per_K": {"300 K": 187, "600 K": 215, "900 K": 247}, "gap_of_these_bands_eV": 6.6}, "structure": {"cell": {"a": 4.984, "b": 8.84, "c": 12.866}, "sites": [["Cs", "4c", 0.0721, 0.25, 0.4436], ["H", "4a", 0, 0, 0], ["Si", "8d", 0.027, 0.5701, 0.1818], ["O", "4c", 0.4508, 0.25, 0.6556], ["O", "8d", 0.1036, 0.027, 0.0822], ["O", "8d", 0.221, 0.532, 0.2808]], "relaxed_in": "r²SCAN", "starting_structure": "a calculated one from the Materials Project"}, "ground_state": {"method": "r²SCAN", "program": "dft", "energy_above_hull_meV_per_atom": 0, "magnetic_order": "none"}, "notes_on_the_results": {"notes": ["The holes are so heavy that they may hop rather than move in bands, which the calculation assumes.", "The bands are r²SCAN's, corrected by a fit to HSE06's own levels at 35 k-points. Near the edges the fit misses a point that is left out of it by about 3 meV, on average.", "The bands have a gap of 6.60 eV, against a gap of 5.53 eV in r²SCAN with spin–orbit coupling.", "The sums count the calculated bands' states within 1.2 eV of the band edges, with BoltzTraP2's limit on the Fermi function's argument (fd._FD_XMAX) set to 60. For the second set, our script finds the mean squared velocity at each energy in bins of 0.005 meV, on up to eight randomly shifted k-meshes.", "BoltzTraP2 interpolated the bands from 414 k-points that symmetry leaves distinct, and misses further points near the edges by about 1 meV. The crystal's lattice planes lie up to 12.9 Å apart, so each k-point near a band edge was put on a line of 16 across the zone, at right angles to those planes. As a check, the sums were repeated with lines of half as many, and with a Fourier series that is smoother from one line to the next, each time with other random shifts. That changes the given tables of Seebeck coefficients and conductivities by 5% or less, with a coefficient's size taken as at least 86 μV/K and at most 500.", "The highest power factor is sought among the dopings of 10¹⁷ to 10²¹ per cm³ that give the coefficient the carriers' own sign, and leave the Fermi level within 0.5 eV of the gap. At 600 and 900 K it is still rising at one of those limits."]}, "run_times": {"this_property": ["r²SCAN+SOC single point with band energies, 5 runs (36 atoms, 24 k-points): from 21 s (bands at 6 k-points) to 92 s (bands at 59 k-points) on 16 vCPUs (Intel Xeon), summing to 4.1 min.", "Gaussian-process model of a hybrid's correction to the bands, 3 runs: 1 to 2 s each on 4 vCPUs (AMD EPYC), summing to 4 s.", "HSE06+SOC single point with band energies, 4 runs (36 atoms, 8 k-points, light settings): from 1.8 min (bands at 6 k-points) to 3.3 min (bands at 9 k-points) on 32 vCPUs (Intel Xeon), summing to 10 min.", "r²SCAN+SOC single point with band energies, 4 runs (36 atoms, 24 k-points, bands at 83 k-points): 1.7 to 4.9 min each on 16 vCPUs (Intel Xeon), summing to 13 min.", "BoltzTraP2, band interpolation and Boltzmann transport, 3 runs (36 atoms, 20 bands): from 19 s (224 irreducible k-points) to 23 s (414 irreducible k-points) on 4 vCPUs (AMD EPYC), summing to 64 s.", "Together these used 9.9 vCPU-hours."]}}